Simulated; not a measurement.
{"material": "amorphous SiO₂/largely crystalline HfO₂ with an oxide layer of 50% Gd and 50% Ho", "family": "dipole layers between amorphous silica and largely crystalline hafnia", "design": {"dopant": "Ho", "codopant": "Gd", "share": 50}, "added_cations_1e14_per_cm2": {"Gd": 3.63, "Ho": 3.63}, "method": "Learned potentials made this structure. NEP89 quenched the two films, and PET-MAD relaxed them, and then, with every mass set to 25 u, melted the middle of the stack at 5000 K, held it at 3200 K for 4.5 ps, cooled it to 1400 K in 9 ps and then to 100 K, and relaxed it. r²SCAN in VASP at 420 eV (PAW, Γ point, dipole correction) then relaxed it for up to 12 steps, towards 0.12 eV/Å. Atoms tagged 0 stayed where the potentials put them, and those tagged 2 moved as one body. A threshold shift is the vacuum step of a blank, which is the same stack with a layer of HfO₂, less this stack's. The learned potential is poor for open 4f shells, so it melted Y in place of Gd, and only the DFT relaxation tells the two apart. There Gd is trivalent, with its 4f electrons held in the core, so their levels are left out of the gap. The learned potential is poor for open 4f shells, so it melted Y in place of Ho, and only the DFT relaxation tells the two apart. There Ho is trivalent, with its 4f electrons held in the core, so their levels are left out of the gap. Our DFT code has no PAW file of Eu, Gd or Yb with 4f in the core, so VASP calculated these cells. The undoped ones are our DFT code's.", "check_against_measurements": "This method missed its check: for six elements, differences between mean shifts were 0.32 V off, where 0.25 was allowed and predicting no change gives 0.44. That supports a large change's direction, and not its size. The other quantities are unchecked. Measured with Gd alone, in other stacks: about −0.35 V from a cap of unknown dose, though +0.11 V without the gate's silicon overlayer (Caraveo-Frescas et al., Applied Physics Letters, 2012). No measured shift was compared for Ho.", "limits": "There is no silicon channel, gate metal or fixed charge, and the layer was put at the interface by hand. The potentials have no explicit long-range electrostatics. PET-MAD's energies favour large dipoles more than r²SCAN's do, so it probably exaggerates differences between layers. The slab's free faces can set its gap. The melt's height is fixed by an assumed volume for each oxide, which the added thickness mostly repeats.", "note": "This is one small glass. Its step scatters from glass to glass by 0.6 to 1.2 V, depending on the layer, so only the mean of many is a prediction. A state's shares are of its weight inside VASP's PAW spheres, and another division would give other shares.", "caution": "Some of these results are doubtful; see the notes after them.", "zero_of_the_shifts": "The blank only adds HfO₂ to HfO₂, which should shift nothing, yet its vacuum step lies 0.26 ± 0.05 V from that of the stack with no layer, for an unknown cause. So the zero of these shifts is unsure by about that much, and those from the blank were mostly more negative than the measured ones.", "threshold_shift_of_all_cells_V": {"mean": -0.358, "standard_error": 0.07, "cells": 127, "mean_from_the_stack_with_no_layer": -0.099}, "r2SCAN": {"vacuum_step_hafnia_less_silica_eV": -1.11, "slab_gap_eV": 4.161, "highest_filled_state_shares": {"Si": 0.0, "O": 0.94, "Hf": 0.06, "Gd": 0.0, "Ho": 0.0}, "lowest_empty_state_shares": {"Si": 0.01, "O": 0.19, "Hf": 0.42, "Gd": 0.33, "Ho": 0.05}, "threshold_shift_V": -0.668, "largest_force_left_eV_per_angstrom": 0.107, "dopants": {"Gd": {"effective_coordination_number": 5.1, "oxygen_bond_angstrom": 2.297, "share_of_its_oxygens_on_Si": 0.39, "share_of_its_oxygens_on_Hf": 0.61}, "Ho": {"effective_coordination_number": 5.2, "oxygen_bond_angstrom": 2.252, "share_of_its_oxygens_on_Si": 0.67, "share_of_its_oxygens_on_Hf": 0.43}}, "Si_O_Si_bridges": 40, "oxygens_on_one_Si": 16, "O_O_bonds": 0}, "structure_from_the_learned_potentials": {"cell_angstrom": [10.5, 10.5, 29.0], "elements": "Si O O Si O O O O O O O O O O Si O O O O Si O Si O Si O O O Si O O Si O Si Si O O O O O Si O O Si Si Si Si Si O O O O O O Si Si O O O Si Si Si Si O O O O O O Si Si O O O O O Hf O O Hf Hf O O O Hf Hf O Hf O Hf O O Hf O O O O O O O O O O Hf Hf O Hf O Hf Hf Hf O O Hf O O O O O O O O Hf O O O O O O Hf O O Hf O Hf Hf O Hf O Hf Hf Hf O O O O O Gd O Ho Gd Ho Ho O O Gd O Gd O O O O O Ho O", "tags": "01100000110010110111111101010010011001101110101111100110110000110000011012222112121222122211122222122121112111112111221112112121122211112221212211111111111111111111", "positions_angstrom": [[5.218, 5.362, 7.883], [1.172, 6.092, 13.112], [8.046, 3.805, 9.105], [4.324, 3.213, 5.994], [1.137, 1.319, 5.809], [6.629, 0.207, 6.012], [0.399, 10.289, 7.964], [4.559, 6.758, 7.324], [3.392, 3.419, 9.929], [8.895, 4.306, 13.894], [2.836, 3.386, 5.352], [2.194, 7.564, 6.54], [0.796, 8.693, 10.094], [7.838, 1.337, 8.129], [2.313, 2.456, 9.165], [9.838, 5.341, 10.196], [4.456, 1.588, 6.122], [8.854, 8.988, 9.382], [3.239, 5.673, 11.436], [10.452, 1.762, 11.093], [5.118, 5.357, 9.507], [3.956, 10.237, 9.132], [2.894, 0.946, 9.099], [6.483, 1.47, 11.827], [0.028, 6.51, 5.391], [6.337, 8.431, 9.941], [10.154, 7.907, 7.545], [0.828, 9.225, 11.663], [5.563, 3.87, 5.118], [4.366, 4.037, 7.416], [8.942, 2.748, 13.419], [4.326, 9.26, 6.171], [7.028, 4.199, 5.819], [8.87, 5.21, 8.923], [1.799, 1.281, 16.209], [3.38, 8.829, 8.536], [7.637, 2.713, 6.028], [4.458, 10.006, 10.653], [6.956, 10.346, 11.714], [1.472, 2.885, 6.088], [5.244, 4.278, 11.915], [7.848, 6.498, 8.927], [1.991, 10.133, 16.318], [0.607, 7.782, 6.221], [2.629, 5.405, 12.973], [0.201, 0.11, 6.342], [7.839, 7.804, 9.855], [2.684, 3.858, 13.339], [0.378, 3.691, 16.772], [10.156, 2.792, 12.318], [3.667, 6.272, 14.004], [1.792, 2.91, 7.68], [9.182, 0.542, 6.031], [4.229, 4.593, 10.66], [7.867, 2.245, 9.438], [9.522, 5.233, 7.441], [6.503, 2.028, 10.303], [0.339, 0.29, 11.636], [10.381, 8.952, 8.777], [7.81, 1.194, 6.527], [5.103, 0.162, 6.564], [3.623, 8.076, 7.11], [1.045, 2.434, 10.15], [9.07, 1.614, 10.296], [5.194, 0.178, 8.171], [0.514, 9.245, 5.507], [6.644, 5.122, 7.114], [0.252, 3.848, 5.615], [9.777, 5.136, 5.854], [5.756, 9.257, 11.214], [7.537, 2.35, 12.69], [8.309, 4.967, 5.132], [7.846, 3.614, 16.591], [5.518, 8.517, 22.058], [5.519, 5.798, 21.873], [2.021, 7.052, 23.455], [2.02, 5.799, 21.873], [5.687, 8.368, 12.569], [8.851, 6.42, 19.777], [5.516, 1.797, 23.447], [6.68, 6.804, 16.363], [3.766, 0.504, 23.811], [0.544, 6.737, 18.921], [7.267, 9.635, 22.344], [0.268, 4.39, 22.361], [2.015, 3.272, 22.065], [5.562, 8.707, 19.426], [7.265, 2.944, 23.881], [9.015, 1.797, 23.449], [9.018, 3.275, 22.068], [6.057, 9.179, 17.562], [0.38, 5.794, 17.111], [2.357, 1.964, 18.922], [7.267, 8.199, 23.877], [2.011, 0.549, 21.86], [9.022, 5.803, 21.879], [9.015, 0.55, 21.86], [2.02, 8.519, 22.057], [0.3, 4.512, 20.271], [0.266, 2.944, 23.882], [5.516, 0.546, 21.859], [7.194, 9.788, 20.185], [3.768, 4.387, 22.354], [2.153, 0.166, 19.672], [4.381, 7.071, 18.932], [5.461, 5.518, 19.674], [3.769, 8.201, 23.876], [1.875, 5.531, 19.842], [8.237, 3.338, 18.664], [7.81, 5.421, 15.42], [5.951, 4.596, 14.842], [3.73, 4.653, 20.273], [5.519, 7.051, 23.456], [1.835, 6.65, 16.063], [7.427, 9.267, 15.101], [3.862, 9.692, 20.149], [7.265, 0.502, 23.816], [3.771, 5.756, 23.828], [6.844, 7.075, 19.821], [6.54, 2.349, 18.423], [9.394, 1.736, 18.75], [3.769, 9.635, 22.34], [3.791, 3.586, 16.166], [2.325, 4.965, 17.947], [7.269, 5.756, 23.834], [2.201, 8.996, 12.421], [9.019, 8.522, 22.066], [0.615, 9.63, 15.619], [8.958, 10.258, 19.356], [5.518, 3.271, 22.062], [0.276, 5.756, 23.837], [2.015, 1.797, 23.448], [0.301, 9.916, 20.149], [2.197, 3.004, 17.257], [5.868, 3.114, 16.756], [7.392, 4.554, 20.148], [0.27, 9.637, 22.342], [0.263, 0.502, 23.817], [9.021, 7.054, 23.462], [7.997, 8.301, 16.823], [7.268, 4.389, 22.359], [8.756, 10.201, 17.336], [3.766, 2.945, 23.877], [0.273, 8.2, 23.875], [9.183, 1.625, 14.513], [10.241, 8.411, 12.669], [8.097, 8.783, 13.108], [8.847, 8.175, 18.748], [9.655, 5.868, 12.243], [5.415, 9.987, 15.588], [1.621, 8.049, 14.268], [9.956, 1.225, 16.36], [9.357, 6.784, 16.064], [5.455, 1.575, 15.539], [5.696, 6.187, 12.995], [5.406, 4.788, 17.83], [3.949, 5.879, 16.497], [8.987, 5.253, 18.214], [7.747, 6.601, 13.728], [2.094, 9.813, 17.892], [5.093, 1.4, 12.587], [3.245, 9.474, 15.499], [4.558, 3.01, 13.845], [8.148, 7.338, 11.371]]}, "structure_after_r2SCAN": {"cell_angstrom": [10.5, 10.5, 29.0], "elements": "Si O O Si O O O O O O O O O O Si O O O O Si O Si O Si O O O Si O O Si O Si Si O O O O O Si O O Si Si Si Si Si O O O O O O Si Si O O O Si Si Si Si O O O O O O Si Si O O O O O Hf O O Hf Hf O O O Hf Hf O Hf O Hf O O Hf O O O O O O O O O O Hf Hf O Hf O Hf Hf Hf O O Hf O O O O O O O O Hf O O O O O O Hf O O Hf O Hf Hf O Hf O Hf Hf Hf O O O O O Gd O Ho Gd Ho Ho O O Gd O Gd O O O O O Ho O", "tags": "01100000110010110111111101010010011001101110101111100110110000110000011012222112121222122211122222122121112111112111221112112121122211112221212211111111111111111111", "positions_angstrom": [[5.218, 5.362, 7.883], [1.26, 6.172, 13.067], [8.036, 3.836, 9.083], [4.324, 3.213, 5.994], [1.137, 1.319, 5.809], [6.629, 0.207, 6.012], [0.399, 10.289, 7.964], [4.559, 6.758, 7.324], [3.43, 3.381, 9.898], [8.955, 4.428, 13.778], [2.836, 3.386, 5.352], [2.194, 7.564, 6.54], [0.834, 8.665, 10.05], [7.838, 1.337, 8.129], [2.322, 2.446, 9.151], [9.83, 5.389, 10.196], [4.456, 1.588, 6.122], [8.862, 9.006, 9.391], [3.233, 5.653, 11.344], [10.456, 1.774, 11.067], [5.147, 5.353, 9.5], [3.953, 10.241, 9.126], [2.872, 0.926, 9.073], [6.517, 1.55, 11.814], [0.028, 6.51, 5.391], [6.331, 8.467, 9.943], [10.154, 7.907, 7.545], [0.903, 9.249, 11.589], [5.563, 3.87, 5.118], [4.366, 4.037, 7.416], [8.991, 2.847, 13.383], [4.326, 9.26, 6.171], [7.028, 4.199, 5.819], [8.867, 5.235, 8.92], [2.024, 1.423, 16.031], [3.38, 8.829, 8.536], [7.637, 2.713, 6.028], [4.474, 10.064, 10.646], [7.005, 10.439, 11.632], [1.472, 2.885, 6.088], [5.263, 4.271, 11.879], [7.84, 6.527, 8.894], [2.186, 10.271, 16.147], [0.607, 7.782, 6.221], [2.706, 5.465, 12.918], [0.201, 0.11, 6.342], [7.825, 7.825, 9.827], [2.764, 3.931, 13.347], [0.538, 3.827, 16.619], [10.23, 2.768, 12.324], [3.796, 6.364, 13.85], [1.792, 2.91, 7.68], [9.182, 0.542, 6.031], [4.242, 4.57, 10.626], [7.853, 2.278, 9.418], [9.522, 5.233, 7.441], [6.48, 2.098, 10.284], [0.29, 0.268, 11.563], [10.381, 8.952, 8.777], [7.81, 1.194, 6.527], [5.103, 0.162, 6.564], [3.623, 8.076, 7.11], [1.061, 2.437, 10.138], [9.06, 1.677, 10.292], [5.194, 0.178, 8.171], [0.514, 9.245, 5.507], [6.644, 5.122, 7.114], [0.252, 3.848, 5.615], [9.777, 5.136, 5.854], [5.784, 9.344, 11.207], [7.596, 2.442, 12.631], [8.309, 4.967, 5.132], [7.993, 3.804, 16.485], [5.764, 8.719, 21.85], [5.765, 6.0, 21.666], [2.267, 7.255, 23.248], [2.266, 6.001, 21.666], [5.751, 8.503, 12.59], [9.081, 6.581, 19.606], [5.762, 1.999, 23.239], [6.79, 6.974, 16.237], [4.012, 0.706, 23.604], [0.74, 6.91, 18.737], [7.513, 9.837, 22.136], [0.514, 4.592, 22.154], [2.261, 3.474, 21.857], [5.782, 8.882, 19.288], [7.51, 3.146, 23.674], [9.26, 1.999, 23.242], [9.263, 3.478, 21.861], [6.252, 9.341, 17.425], [0.558, 5.919, 16.966], [2.565, 2.117, 18.723], [7.513, 8.401, 23.67], [2.257, 0.751, 21.653], [9.268, 6.006, 21.672], [9.26, 0.752, 21.653], [2.266, 8.721, 21.85], [0.563, 4.725, 20.081], [0.511, 3.146, 23.675], [5.762, 0.748, 21.652], [7.428, 9.951, 20.001], [4.013, 4.589, 22.146], [2.379, 0.34, 19.493], [4.584, 7.249, 18.822], [5.697, 5.701, 19.507], [4.015, 8.403, 23.669], [2.132, 5.768, 19.646], [8.475, 3.497, 18.496], [7.933, 5.592, 15.333], [6.081, 4.76, 14.733], [3.96, 4.854, 20.089], [5.764, 7.253, 23.249], [1.985, 6.787, 15.911], [7.628, 9.393, 15.004], [4.087, 9.881, 19.965], [7.51, 0.705, 23.609], [4.017, 5.958, 23.621], [7.077, 7.25, 19.604], [6.775, 2.524, 18.33], [9.605, 1.872, 18.54], [4.014, 9.838, 22.132], [3.981, 3.73, 16.054], [2.49, 5.109, 17.778], [7.514, 5.958, 23.626], [2.295, 9.101, 12.319], [9.264, 8.724, 21.858], [0.797, 9.784, 15.449], [9.191, 10.397, 19.187], [5.764, 3.473, 21.854], [0.522, 5.959, 23.629], [2.26, 1.999, 23.241], [0.539, 10.105, 19.971], [2.363, 3.162, 17.085], [6.052, 3.256, 16.681], [7.634, 4.741, 19.971], [0.515, 9.84, 22.134], [0.509, 0.704, 23.609], [9.266, 7.256, 23.254], [8.153, 8.452, 16.724], [7.513, 4.592, 22.151], [8.965, 10.326, 17.176], [4.011, 3.147, 23.67], [0.518, 8.402, 23.668], [9.177, 1.768, 14.533], [10.362, 8.384, 12.587], [8.248, 8.935, 13.011], [9.084, 8.344, 18.604], [9.743, 5.992, 12.218], [5.579, 10.12, 15.376], [1.759, 8.143, 14.17], [10.174, 1.324, 16.242], [9.49, 6.919, 15.954], [5.586, 1.722, 15.494], [5.866, 6.261, 12.83], [5.592, 4.942, 17.694], [4.163, 6.059, 16.326], [9.204, 5.412, 18.056], [7.891, 6.743, 13.664], [2.286, 9.975, 17.726], [5.185, 1.422, 12.673], [3.402, 9.536, 15.339], [4.651, 3.127, 13.831], [8.128, 7.344, 11.34]]}, "notes_on_the_results": {"known_limit": "Where our DFT code holds a lanthanide's 4f shell in the core, it uses pslibrary's PAW files with an added f projector. That projector was set by agreement with VASP, so a repeat in VASP isn't wholly independent. "}, "run_times": ["melt and quench of 2 cells with the learned potential PET-MAD, 64 runs (164 atoms): 2,110 to 5,670 s each on 4 vCPUs (AMD EPYC, Intel Xeon).", "r²SCAN relaxation in VASP, 128 runs (164 atoms): 1,532 to 10,243 s each on 16 vCPUs (AMD EPYC, Intel Xeon).", "HSE06 single point in VASP, 4 runs (164 atoms): 1,679 to 2,540 s each on 16 vCPUs (AMD EPYC, Intel Xeon)."]}